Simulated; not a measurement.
{"formula": "Li2ZnGe", "space_group": "F-43m", "property": "the band gap in the modified Becke–Johnson potential, a semilocal stand-in for a hybrid", "method": {"name": "the mBJ potential, starting from the crystal as relaxed in r²SCAN", "program": "VASP 6.6.1", "run_in": "mBJ", "in_general": "Tran and Blaha's potential (2009) is made for gaps. It is self-consistent on the ground state's structure and magnetic order, without spin–orbit coupling. In our tests against measured gaps, it erred by 0.2 eV without bias for 29 common s–p semiconductors, where r²SCAN was 0.55 too low. mBJ averaged 0.7 too low for wide-gap insulators, 0.4 for empty d shells and 1.3 for copper(I). Open d shells can be far off. VASP gives the potential and its levels, and our own scripts find the band edges.", "caveats": ["The authors of mBJ fitted its two parameters to the measured band gaps of 23 solids, and this crystal may have been among them."]}, "structure": {"cell": {"a": 6.099}, "sites": [["Li", "4a", 0, 0, 0], ["Li", "4c", 0.25, 0.25, 0.25], ["Zn", "4b", 0.5, 0.5, 0.5], ["Ge", "4d", 0.75, 0.75, 0.75]], "relaxed_in": "r²SCAN", "starting_structure": "a measured one from the Crystallography Open Database"}, "values": {"band_gap_in_mBJ_in_eV": 0.39, "excess_of_the_least_direct_gap_over_the_band_gap_in_mBJ_in_eV": 0.84}, "notes_on_the_results": {"notes": ["Band gap in mBJ, by VASP, on the structure that r²SCAN gave: 0.39 eV, indirect, from Γ to X. The least direct gap is 1.23 eV, at Γ.", "The potential's strength c, which follows from the cell's mean of |∇ρ|/ρ, is 1.15. Becke and Johnson's own potential has c = 1.", "Band gap in r²SCAN itself, by our DFT code in the ground state: 0.29 eV, indirect, from Γ to X."]}, "run_times": {"this_calculation": ["VASP, mBJ ground state and band-edge search (4 atoms, 7×7×7 k-mesh): 46 s on 16 vCPUs (Intel Xeon)."]}}